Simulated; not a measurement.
{"formula": "PtAl", "space_group": "P2_13", "property": "relaxed structure and ground state", "method": {"name": "RPBE", "program": "dft", "in_general": "The crystal is relaxed with density functional theory in a plane-wave PAW code, using RPBE, a GGA functional, with spin. DFT starts from a learned potential's guess (PET-MAD or PET-OMat) where that lies near the starting structure, and from the starting structure too where the guess goes far. A few collinear magnetic orders are tried wherever a moment survives, and the relaxation keeps the starting symmetry unless such an order lowers it. All this is at 0 K, for perfectly ordered crystals, without zero-point energy, spin–orbit coupling, a Hubbard U or long-range dispersion forces."}, "structure": {"cell": {"a": 4.944}, "sites": [["Pt", "4a", 0.0951, 0.0951, 0.0951], ["Al", "4a", 0.4059, 0.4059, 0.4059]], "relaxed_in": "RPBE", "starting_structure": "a calculated one from the Materials Project", "before_relaxation": {"space_group": "P2_13", "cell": {"a": 4.879}, "sites": [["Pt", "4a", 0.0949, 0.0949, 0.0949], ["Al", "4a", 0.406, 0.406, 0.406]]}}, "values": {"volume_Å3_per_atom": 15.11, "density_g_per_cm3": 12.2, "formation_energy_eV_per_atom": -1.026, "band_gap_eV": 0.0, "magnetic_order": "none"}, "notes_on_the_results": {"notes": ["Relaxed PtAl: space group P2_13, 8 atoms in the primitive cell, 15.11 Å³ per atom, 12.20 g/cm³", "Neighbours: Pt has 7 Al (3 at 2.64, 3 at 2.65 and 1 at 2.66 Å) and 6 Pt at 3.06 Å. Al has 7 Pt (3 at 2.64, 3 at 2.65 and 1 at 2.66 Å) and 6 Al at 3.06 Å.", "Formation energy: −1.026 eV per atom, from fcc Pt (space group Fm-3m) and fcc Al (space group Fm-3m).", "Magnetism: no moments. No lower state came from starting with parallel spins.", "Band gap (RPBE): none, so it is a metal. Its electrons could fill whole bands, but these overlap the next by at least 1.17 eV. The density of states at the Fermi level, averaged over about 0.1 eV, is 0.18 per eV per atom."]}, "run_times": {"this_calculation": ["RPBE single point, 5 runs (8 atoms): from 6 s (250 k-points, light settings) to 10 s (686 k-points) on 4 vCPUs (Intel Xeon), summing to 38 s.", "RPBE relaxation (8 atoms, 432 k-points, 5 steps): 17 s on 4 vCPUs (Intel Xeon).", "RPBE single point with band energies (8 atoms, 432 k-points, bands at 139 k-points): 19 s on 4 vCPUs (Intel Xeon).", "Together these used 4.9 vCPU-minutes."]}}